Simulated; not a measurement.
{"formula": "V3O5F", "space_group": "P2/m", "property": "Bader charges", "method": {"name": "r²SCAN+U (U = 1 eV on V), with Bader's analysis of the density", "program": "our DFT code", "known_error": "In our tests on over 100 crystals, our DFT code's and VASP's mean charges of an element differed by 0.01 e in the median, and by about 0.3 e at most, in perchlorates, where our DFT code's match a calculation with all the electrons."}, "notes": ["Sites are numbered by element in the order of the structure's list, and are given only where an element's atoms differ by 0.05 e or more.", "A Bader charge is not an oxidation state: in a salt it's usually smaller, and in an alloy it also counts how the atoms share the space.", "Our own script averages the atoms' charges, and gives any maximum of the density on a bond between two like atoms of a non-metal or metalloid to those atoms.", "The remaining notes are on the crystal's structure and ground state.", "In our tests on oxides, the gap in r²SCAN with a U missed measured ones by 0.5 eV on average, and was about as often too wide as too narrow.", "r²SCAN+U can choose the wrong magnetic order, or give one to a crystal that really has none."], "values": {"mean_charges_e": {"V": 2.16, "O": -1.14, "F": -0.77}, "charges_of_unlike_sites_e": {"V1": 2.05, "V2": 2.09, "V3": 2.21, "V4": 2.2}, "mean_basin_volumes_Å3": {"V": 7.2, "O": 11.8, "F": 11.4}}, "structure": {"cell": {"a": 4.54, "b": 2.977, "c": 13.651, "beta": 92.82}, "sites": [["V", "1a", 0, 0, 0], ["V", "1h", 0.5, 0.5, 0.5], ["V", "2m", 0.0229, 0, 0.6576], ["V", "2n", 0.4668, 0.5, 0.8437], ["O", "2m", 0.2946, 0, 0.4308], ["O", "2m", 0.2982, 0, 0.7656], ["O", "2m", 0.3001, 0, 0.1059], ["O", "2n", 0.2006, 0.5, 0.6003], ["O", "2n", 0.2072, 0.5, 0.9339], ["F", "2n", 0.1932, 0.5, 0.2691]], "relaxed_in": "r²SCAN+U (U = 1 eV on V)", "starting_structure": "a calculated one from the Alexandria database"}, "ground_state": {"method": "r²SCAN+U", "program": "our DFT code", "energy_above_hull_meV_per_atom": 0, "magnetic_order": "ferromagnetic"}, "run_times": {"this_property": ["Our DFT code, r²SCAN+U single point with Bader charges (18 atoms, 192 k-points, spin-polarised): 59 s on 16 vCPUs (Intel Xeon)."]}}